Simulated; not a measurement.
{"formula": "Ca3(AsO4)2", "space_group": "R-3m", "property": "electronic permittivity and Born charges", "method": {"name": "HSE06 perturbation theory, with the ions held, on the structure from r²SCAN", "program": "dft", "known_error": "In our tests of HSE06 on 19 crystals without moments, the electronic permittivity was typically 2% from the measured one, and at worst 35% too low."}, "notes": ["The indices and the reflectance, at normal incidence, hold well below the gap and above the vibrations, and the polarisability is by Clausius and Mossotti's relation. A single permittivity is a mean over directions, and the single index and the reflectance follow from the mean electronic permittivity. The principal indices are listed lowest first, and the birefringence is their spread.", "Tensors have x along a and y in the plane of a and b, and a Born tensor is that of the atom at its site's listed position, with a row for each direction of the field. An element's sites are numbered in the structure's order.", "The remaining notes are on the crystal's structure and ground state.", "The gap in r²SCAN is typically 20 to 30% too narrow, by our tests."], "caution": "Some of these results are doubtful; see the notes after them.", "structure": {"cell": {"a": 5.479, "c": 18.813}, "sites": [["Ca", "3a", 0, 0, 0], ["Ca", "6c", 0, 0, 0.1986], ["As", "6c", 0, 0, 0.4044], ["O", "6c", 0, 0, 0.3158], ["O", "18h", 0.1649, 0.8351, 0.1003]], "relaxed_in": "r²SCAN", "starting_structure": "a guess, made by putting other elements into another crystal's structure, and relaxing or resizing it with learned potentials"}, "values": {"electronic_permittivity": 3.11, "refractive_index": 1.76, "principal_refractive_indices": [1.756, 1.756, 1.776], "birefringence": 0.02, "reflectance_below_the_gap": 0.076, "electronic_polarisability_Å3_per_formula_unit": 16.1, "electronic_permittivity_tensor": [[3.08, 0, 0], [0, 3.08, 0], [0, 0, 3.15]], "born_charges_e": [{"site": "Ca1", "mean": 2.52, "tensor": [[2.56, 0, 0], [0, 2.56, 0], [0, 0, 2.42]]}, {"site": "Ca2", "mean": 2.68, "tensor": [[2.48, 0, 0], [0, 2.48, 0], [0, 0, 3.1]]}, {"site": "As", "mean": 3.37, "tensor": [[3.31, 0, 0], [0, 3.31, 0], [0, 0, 3.48]]}, {"site": "O1", "mean": -1.79, "tensor": [[-1.37, 0, 0], [0, -1.37, 0], [0, 0, -2.64]]}, {"site": "O2", "mean": -1.84, "tensor": [[-2.11, 0.37, 0.25], [0.37, -1.68, -0.14], [0.27, -0.16, -1.72]]}]}, "ground_state": {"method": "r²SCAN", "program": "dft", "energy_above_hull_meV_per_atom": 24, "magnetic_order": "none"}, "notes_on_the_results": {"notes": ["The structure's stability wasn't tested in HSE06. In r²SCAN a vibration at Γ is imaginary, at 108i cm⁻¹.", "The remaining notes are on the crystal's structure and ground state.", "The crystal lies 24 meV per atom above another structure of this formula, one from the Materials Project in space group R3."]}, "run_times": {"this_property": ["HSE06 single point (13 atoms, 16 k-points): 6 s on 16 vCPUs (AMD EPYC).", "HSE06 DFPT permittivity and Born charges with their ground state (13 atoms, 16 k-points, further k-points of its own for the field's response): 52 s on 16 vCPUs (Intel Xeon).", "Together these used 15 vCPU-minutes."]}}